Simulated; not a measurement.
{"formula": "Li2CdZnP2", "space_group": "R3m", "property": "orbital make-up of the electronic states", "method": {"name": "r²SCAN, with Löwdin's projections of the states", "program": "our DFT code", "known_error": "In our tests on 61 crystals, our DFT code and VASP agreed within 0.05 eV on a centre and 1 point on a share nine times in ten, but another choice of orbitals often changes a share by 10 to 60% of itself, and typically moves a centre by 0.1 eV, or by 0.3 for an early metal's d and 0.7 for a metal's p."}, "notes": ["Our DFT code projects the states on free atoms' orbitals, made orthogonal by Löwdin's method, and our own script averages over energy, so counts and shares are approximate.", "A shell's centre is the mean energy of the middle 80% of its filled states, over all its element's atoms, and its marks are the means around their 10% and 90% points. Its count includes its share of the bonds, so a formally empty shell has one too.", "In our tests against measurement (in arXiv:1505.05245 and arXiv:2007.11150), r²SCAN put the d states of Zn and Cd 1.6 to 3.2 eV too high.", "Energies are from the valence-band top, and states are counted down to −17 eV. A shell may have gaps between its marks, so its centre is a mean and needn't be a level. Weight in a distant band can pull a mark far out, and the centre too.", "The shares of the highest filled and the lowest empty state are means over any states that are degenerate with them. Those within 0.3 eV can differ, since a flatter band nearby can outweigh that state.", "The remaining notes are on the crystal's structure and ground state.", "The gap in r²SCAN is typically 20 to 30% too narrow, by our tests."], "caution": "Some of these results are doubtful; see the notes after them.", "structure": {"cell": {"a": 4.172, "c": 20.504}, "sites": [["Li", "3a", 0, 0, 0], ["Li", "3a", 0, 0, 0.4971], ["Cd", "3a", 0, 0, 0.2483], ["Zn", "3a", 0, 0, 0.7484], ["P", "3a", 0, 0, 0.3766], ["P", "3a", 0, 0, 0.8677]], "relaxed_in": "r²SCAN", "starting_structure": "a calculated one from the Materials Project"}, "values": {"filled_shells": {"Cd 4d": {"electrons_per_atom": 10.0, "centre_eV": -8.82, "lower_mark_eV": -9.3, "upper_mark_eV": -8.3}, "Zn 3d": {"electrons_per_atom": 10.0, "centre_eV": -7.14, "lower_mark_eV": -7.3, "upper_mark_eV": -6.9}, "P 3p": {"electrons_per_atom": 4.8, "centre_eV": -2.65, "lower_mark_eV": -5.4, "upper_mark_eV": -1.0}}, "shares_within_0.3_eV_of_the_valence_band_top_percent": {"P 3p": 91, "Cd 4d": 3, "Zn 3d": 2, "the rest": 4}, "shares_within_0.3_eV_of_the_conduction_band_bottom_percent": {"P 3p": 4, "the rest": 95}, "shares_of_the_highest_filled_state_percent": {"P 3p": 94, "Cd 4d": 3, "Zn 3d": 2, "the rest": 1}, "shares_of_the_lowest_empty_state_percent": {"the rest": 100}}, "ground_state": {"method": "r²SCAN", "program": "our DFT code", "energy_above_hull_meV_per_atom": 17, "magnetic_order": "none"}, "notes_on_the_results": {"notes": ["The rest of the states lies in shells that aren't named, such as most elements' outer s, or in no orbital, as between the atoms. At the conduction-band bottom it is so large that the named shells are a poor description. Most metals' empty p shells aren't projected on, so their neighbours' counts and shares take in part of that weight."]}, "run_times": {"this_property": ["Our DFT code, r²SCAN single point with density of states (6 atoms, 7×7×7 k-mesh, 16×16×16 k-mesh for the density of states): 26 s on 16 vCPUs (Intel Xeon)."]}}